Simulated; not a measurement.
{"material": "amorphous TeO₂", "defect": "interstitial O", "method": "These results are calculated by density functional theory, in the hybrid HSE06 unless a key names another functional. The film is modelled by 6 periodic cells, with no surface, which were chosen from 8 for a low energy and a wide gap. First the learned potential PET-MAD-S 1.6 quenched them from the melt at about 50 K/ps, with springs to keep hot anions from pairing. r²SCAN then aged each by keeping whichever of over 100 local disturbances lowered it, and r²SCAN+rVV10 relaxed it to zero stress. Plain r²SCAN then relaxed its atoms once more. Each site is a random hollow of a cell. The film only relaxes about the defect, and isn't melted or annealed with it. The search can move the defect by a bond or more, and to another place at each charge. Our plane-wave PAW DFT code relaxed each charge at fixed volume and spin, first in r²SCAN (500 eV) from distorted starts and from the neighbouring charges' structures, and then in HSE06 (450 eV) from the best of those, at Γ. Spin–orbit coupling and zero-point motion are left out. Charged cells have Kumagai and Oba's correction, and vertical levels that of Gake et al., both in our own code, with the film's dielectric constants from perturbation theory in r²SCAN, at Γ in one to three of its cells.", "known_error": "In our tests, mostly on vacancies, H and main-group guests in oxides and nitrides, a site's thermodynamic level in HSE06 moved by 0.05 eV in VASP at the same structures (root mean square), by 0.2 in a cell four times as large, and by 0.2 with 60% more starts, which moved a mean of six sites by 0.1. Most hardly moved, and a few by 1 eV or more. Those starts moved HSE06's vertical levels by 0.4 eV, and formation energies in both HSE06 and r²SCAN by 0.2, apart from two sites in Si₃N₄. Where we compared them, HSE06's gaps of such cells lay from about 1.5 eV under measured ones (SiO₂ and AlN) to about 1 over (Nb₂O₅), so whether a level near an edge is in a real film's gap isn't settled.", "check_against_measurements": "In HSE06, eleven vertical levels in amorphous oxides were 0.9 eV from measured absorption, photoemission and detrapping energies (root mean square), which misses our bar of 0.6, though an absorption also has the attraction that these leave out. The error in a change was 1.2 eV, against 2.1 for predicting none. HSE06's thermodynamic levels in two silicate glasses failed against redox potentials in melts: under 80% of pairs were in order, and changes were worse than predicting none. A melt compensates each charge and these cells don't, and the errors follow the defect's charge, by about 1 eV for each unit.", "definitions": "A level is the Fermi level at which two relaxed charges are equal in energy, whatever barrier lies between them. A vertical level keeps the atoms of its first charge, and has no attraction between electron and hole. Each method's edges are its own highest filled and lowest empty levels of the same cell with nothing added. They can be tail states, and they and the film's own traps can lie on the miscoordinated atoms that a fast quench leaves. U is the level at which a charge gains an electron less that at which it loses one. It is given only at sites where every carrier is on or beside the defect, so its mean needn't be the difference of the mean levels. A carrier counts as spread if under about half of it lies in a sphere of 15 atoms' volume. So small a cell can't hold a shallow, hydrogen-like state. A state with no unpaired electron is spin-restricted. Each method has its own state of each charge, which is the lowest that it found, except that one with a spread carrier has to be 0.7 eV lower to count, and one with a carrier trapped elsewhere 0.5 eV. Charges that weren't tried can be lower, as the film itself can trap further carriers. A bond is any contact within 0.45 Å of the covalent radii's sum that no third atom bridges at over 80°. Formation energies have the Fermi level at the method's own valence edge, and exchange atoms with O₂ molecules. They leave out what the glass itself gained, where undoing the defect shows a gain. An atom's spin or share is that in its Voronoi cell.", "charges_tried": ["+1", "0", "−1", "−2"], "site": "2 of 6", "place_angstrom": [0.96, 2.15, 9.48], "the_host_cells_atoms_by_number_of_bonds_in_r2scan": {"O": {"1": 3, "2": 61, "3": 4}, "Te": {"3": 4, "4": 23, "5": 7}}, "structure_before_relaxing_made_from_the_r2scan_host": {"lattice_angstrom": [[11.875, -0.274, -0.096], [-0.276, 11.321, -0.369], [-0.094, -0.368, 12.148]], "positions_angstrom": {"O1": [9.17, 8.44, 3.34], "O2": [10.8, 4.76, 4.4], "O3": [7.98, 9.29, 10.76], "O4": [1.72, 1.35, 4.71], "O5": [10.44, 8.82, 9.7], "O6": [8.08, 7.05, 5.63], "O7": [1.74, 7.91, 6.35], "O8": [5.51, 1.97, 8.51], "O9": [10.52, 5.66, -0.03], "O10": [5.07, 6.72, 0.19], "O11": [6.28, 2.93, 11.0], "O12": [9.37, 10.06, 1.0], "O13": [4.17, 10.46, 2.33], "O14": [7.7, 7.61, 0.22], "O15": [1.58, 10.62, 2.7], "O16": [9.9, 0.14, 11.17], "O17": [0.99, 3.22, 6.39], "O18": [2.23, 3.52, 2.5], "O19": [8.88, -0.44, 8.78], "O20": [7.36, 4.9, 0.74], "O21": [0.76, 5.77, 2.8], "O22": [0.25, 9.66, 0.37], "O23": [8.53, 2.53, 0.25], "O24": [11.3, 3.49, 1.81], "O25": [9.16, 2.51, 4.29], "O26": [6.37, 0.88, 1.3], "O27": [0.35, 1.1, 0.58], "O28": [8.55, 2.21, 9.59], "O29": [0.3, 5.45, 7.47], "O30": [3.61, 11.14, 4.86], "O31": [8.28, 4.85, 3.25], "O32": [1.96, 0.86, 10.49], "O33": [6.3, 7.31, 8.41], "O34": [2.4, 10.84, -0.3], "O35": [9.06, -0.07, 3.71], "O36": [6.24, 4.85, 7.01], "O37": [5.52, 9.55, 0.29], "O38": [9.56, 2.47, 6.93], "O39": [11.2, 7.95, 7.11], "O40": [9.17, 9.71, 5.78], "O41": [3.91, 3.78, 5.82], "O42": [6.52, 9.47, 6.56], "O43": [0.54, 4.77, 10.27], "O44": [11.07, 10.39, 7.67], "O45": [6.29, 0.84, 3.87], "O46": [3.74, 2.68, 10.6], "O47": [1.04, 10.4, 5.82], "O48": [3.45, 1.93, 0.84], "O49": [1.85, 7.15, 0.04], "O50": [6.03, 10.06, 9.38], "O51": [10.93, 2.6, 11.46], "O52": [3.94, 6.44, 6.24], "O53": [4.9, 3.08, 2.72], "O54": [6.54, 3.3, 4.79], "O55": [8.67, 6.76, 9.83], "O56": [5.05, 7.75, 4.2], "O57": [4.21, 10.77, 7.48], "O58": [4.13, 5.55, 2.65], "O59": [2.5, 7.72, 3.89], "O60": [6.91, 4.81, 9.49], "O61": [3.84, 7.98, 10.49], "O62": [1.45, 7.14, 9.38], "O63": [10.05, 4.32, 8.85], "O64": [6.67, 6.88, 2.59], "O65": [2.94, 1.52, 7.27], "O66": [0.37, 8.28, 2.51], "O67": [1.61, 5.4, 5.06], "O68": [11.09, 0.78, 5.24], "Te69": [2.08, 4.7, 6.76], "Te70": [0.09, 4.82, 0.13], "Te71": [6.03, 10.66, 1.96], "Te72": [0.67, 7.16, 4.13], "Te73": [8.23, 6.32, 1.64], "Te74": [4.78, 7.26, 2.29], "Te75": [3.58, 8.12, 5.48], "Te76": [1.05, 1.15, 6.46], "Te77": [11.56, 5.77, 9.03], "Te78": [0.85, 9.36, 7.4], "Te79": [3.68, 0.81, 11.28], "Te80": [3.72, 3.85, 1.44], "Te81": [10.1, 9.98, 2.67], "Te82": [9.26, 0.92, 5.47], "Te83": [10.19, 2.45, 8.7], "Te84": [7.76, 8.7, 4.92], "Te85": [10.34, 1.6, 0.57], "Te86": [5.13, 3.48, 9.51], "Te87": [4.66, 0.97, 6.77], "Te88": [5.34, 4.9, 5.34], "Te89": [9.64, 9.16, 7.8], "Te90": [7.59, 5.99, 8.17], "Te91": [9.02, 4.38, 4.88], "Te92": [9.47, 8.36, -1.06], "Te93": [6.72, 2.46, 2.99], "Te94": [8.04, -0.22, 10.44], "Te95": [0.83, -0.55, 11.47], "Te96": [0.47, 3.98, 3.51], "Te97": [8.08, 3.63, 11.23], "Te98": [1.73, 9.13, 1.4], "Te99": [5.32, 9.12, 7.94], "Te100": [5.81, 7.73, 11.31], "Te101": [2.72, 6.45, 10.64], "Te102": [3.21, 0.54, 3.6], "O103": [0.96, 2.15, 9.48]}}, "gap_in_hse06_ev": 3.9, "gap_in_r2scan_ev": 3.06, "levels": [{"charges": "+1/0", "above_valence_edge_in_hse06_ev": 0.7, "below_conduction_edge_in_hse06_ev": 3.19, "above_valence_edge_in_r2scan_ev": 0.4}, {"charges": "0/−1", "above_valence_edge_in_hse06_ev": 2.24, "below_conduction_edge_in_hse06_ev": 1.65, "above_valence_edge_in_r2scan_ev": 1.7}, {"charges": "−1/−2", "above_valence_edge_in_hse06_ev": 0.91, "below_conduction_edge_in_hse06_ev": 2.98, "above_valence_edge_in_r2scan_ev": 0.62}, {"charges": "0/−2", "above_valence_edge_in_hse06_ev": 1.58, "below_conduction_edge_in_hse06_ev": 2.32, "above_valence_edge_in_r2scan_ev": 1.16}], "vertical_levels": [{"from_charge": "+1", "to_charge": "0", "above_valence_edge_in_hse06_ev": 2.14, "below_conduction_edge_in_hse06_ev": 1.76}, {"from_charge": "0", "to_charge": "−1", "above_valence_edge_in_hse06_ev": 3.77, "below_conduction_edge_in_hse06_ev": 0.12}, {"from_charge": "−1", "to_charge": "0", "above_valence_edge_in_hse06_ev": 0.52, "below_conduction_edge_in_hse06_ev": 3.38}, {"from_charge": "−1", "to_charge": "−2", "above_valence_edge_in_hse06_ev": 2.48, "below_conduction_edge_in_hse06_ev": 1.42}], "u_by_charge_in_hse06_ev": {"0": 1.54, "−1": -1.33}, "states_in_hse06": [{"charge": "+1", "unpaired_electrons": 1, "carriers": "on or beside the defect", "lowest_of_the_charges_tried_at_fermi_levels": "below 0.70 eV", "formation_energy_in_hse06_ev": -0.72, "formation_energy_in_r2scan_ev": -0.62, "correction_included_in_hse06_ev": 0.02, "bonds_of_the_added_O": "Te at 1.93, Te at 1.95 Å", "O_atoms_that_moved_over_1.2_angstrom_and_may_have_moved_the_defect": 6, "atoms_with_most_spin": [{"atom": "Te100", "spin": 0.26, "from_the_added_atom_angstrom": 5.7, "bonds": "O at 1.87, O at 1.92, O at 1.95, O at 2.11, O at 2.27 Å"}, {"atom": "O10", "spin": 0.2, "from_the_added_atom_angstrom": 4.7, "bonds": "Te at 1.92, Te at 2.26 Å"}, {"atom": "O60", "spin": 0.13, "from_the_added_atom_angstrom": 4.8, "bonds": "Te at 1.86, Te at 2.27 Å"}, {"atom": "O37", "spin": 0.12, "from_the_added_atom_angstrom": 7.2, "bonds": "Te at 1.87, Te at 2.14 Å"}], "trapped_pairs": [{"what": "two holes, on a Te that five or six short bonds show to be hexavalent", "mainly_on": [{"atom": "Te89", "from_the_added_atom_angstrom": 7.3, "bonds": "O at 1.82, O at 1.85, O at 1.94, O at 1.97, O at 1.98, O at 2.10 Å"}]}], "other_minima": [{"uncorrected_energy_over_this_in_hse06_ev": -0.07, "unpaired_electrons": 1, "carriers": "some trapped elsewhere in the film"}], "unpaired_electrons_tried_in_either_method": [1, 3], "starts": {"HSE06": 2, "r²SCAN": 26}, "largest_force_ev_per_angstrom": 0.058, "relaxed_positions_of_atoms_that_moved_over_0.15_angstrom": {"O1": [9.47, 8.33, 3.57], "O2": [11.08, 3.88, 5.04], "O3": [7.76, 9.18, 10.98], "O4": [1.35, 1.28, 4.61], "O5": [10.21, 8.49, 9.62], "O6": [9.67, 6.33, 5.24], "O7": [1.97, 8.12, 6.26], "O8": [4.69, 1.69, 8.73], "O9": [10.23, 5.36, 0.2], "O10": [4.86, 7.17, -0.58], "O11": [6.27, 3.13, 10.96], "O12": [9.19, 9.75, 1.12], "O13": [4.0, 10.65, 2.22], "O14": [8.04, 7.34, 0.63], "O15": [1.44, 10.52, 2.66], "O16": [10.01, -0.08, 11.19], "O17": [1.88, 3.49, 5.88], "O18": [2.4, 4.33, 2.4], "O19": [8.64, -1.09, 8.81], "O20": [7.66, 4.75, 0.98], "O21": [0.07, 5.7, 2.98], "O22": [0.31, 9.68, 0.21], "O23": [8.55, 2.33, 0.12], "O24": [11.16, 3.16, 1.71], "O25": [8.97, 2.16, 4.43], "O26": [6.09, 1.2, 1.27], "O28": [8.76, 1.62, 9.46], "O29": [0.48, 4.83, 7.74], "O30": [3.37, 11.19, 4.75], "O31": [8.83, 4.42, 3.33], "O32": [1.89, 1.06, 10.61], "O33": [8.55, 7.54, 7.58], "O34": [2.4, 11.01, -0.31], "O35": [8.77, -0.43, 3.83], "O36": [6.9, 5.79, 6.31], "O37": [5.12, 9.99, -0.06], "O38": [9.76, 2.07, 6.94], "O39": [11.39, 8.01, 7.22], "O40": [9.34, 9.27, 6.09], "O41": [4.52, 4.21, 6.66], "O42": [6.21, 11.47, 6.89], "O43": [0.35, 4.9, 10.54], "O44": [11.07, 10.53, 7.89], "O46": [3.64, 3.0, 10.88], "O47": [0.75, 10.39, 5.83], "O48": [3.26, 2.18, 0.97], "O49": [1.96, 7.37, -0.15], "O50": [5.58, 10.04, 9.38], "O52": [4.25, 6.77, 5.86], "O53": [4.84, 3.18, 2.96], "O55": [8.33, 6.58, 10.24], "O56": [5.25, 8.22, 3.7], "O57": [3.91, 10.47, 7.24], "O58": [4.65, 5.87, 2.36], "O59": [2.51, 7.77, 3.63], "O60": [5.99, 7.26, 8.84], "O61": [3.57, 8.31, 9.94], "O62": [1.33, 7.05, 9.22], "O63": [9.97, 4.04, 8.84], "O64": [7.25, 6.53, 2.99], "O65": [2.45, 1.03, 7.33], "O66": [0.43, 8.1, 2.18], "O67": [1.51, 5.73, 4.9], "O68": [10.83, 0.22, 5.2], "Te69": [2.38, 4.87, 7.03], "Te70": [-0.06, 4.65, 0.33], "Te71": [5.79, 10.9, 1.75], "Te72": [0.62, 7.27, 3.95], "Te73": [8.84, 5.96, 1.9], "Te74": [5.73, 7.32, 2.1], "Te75": [3.71, 8.32, 5.04], "Te76": [0.71, 0.98, 6.33], "Te77": [11.57, 5.6, 9.0], "Te78": [1.11, 9.35, 7.38], "Te79": [3.58, 1.02, 11.45], "Te80": [3.93, 4.02, 1.48], "Te82": [9.05, 0.64, 5.56], "Te83": [10.39, 2.24, 8.7], "Te84": [8.5, 7.73, 5.2], "Te85": [10.44, 1.62, 0.73], "Te86": [4.55, 3.46, 9.32], "Te87": [4.27, 0.96, 6.82], "Te88": [5.49, 5.07, 5.31], "Te89": [9.89, 9.1, 7.94], "Te90": [7.51, 6.23, 8.56], "Te91": [9.22, 4.07, 5.11], "Te92": [9.17, 8.32, -0.61], "Te93": [6.67, 2.54, 3.13], "Te94": [8.3, -0.09, 10.45], "Te96": [0.83, 4.14, 4.04], "Te97": [7.99, 3.57, 11.39], "Te99": [5.71, 9.83, 7.51], "Te100": [5.36, 8.41, 10.7], "Te101": [2.79, 6.6, 10.49], "Te102": [2.94, 0.56, 3.51], "O103": [2.78, 3.77, 8.57]}}, {"charge": "0", "unpaired_electrons": 0, "carriers": "on or beside the defect", "lowest_of_the_charges_tried_at_fermi_levels": "above 0.70 eV and below 1.58 eV", "formation_energy_in_hse06_ev": -0.01, "formation_energy_in_r2scan_ev": -0.21, "bonds_of_the_added_O": "Te at 1.84, Te at 2.26 Å", "O_atoms_that_moved_over_1.2_angstrom_and_may_have_moved_the_defect": 2, "trapped_pairs": [{"what": "two holes, on a Te that five or six short bonds show to be hexavalent", "mainly_on": [{"atom": "Te69", "from_the_added_atom_angstrom": 1.8, "bonds": "O at 1.84, O at 1.85, O at 1.94, O at 1.95, O at 1.98, O at 2.05 Å"}]}], "other_minima": [{"uncorrected_energy_over_this_in_hse06_ev": 0.06, "unpaired_electrons": 0}], "unpaired_electrons_tried_in_either_method": [0, 2], "starts": {"HSE06": 2, "r²SCAN": 39}, "largest_force_ev_per_angstrom": 0.037, "relaxed_positions_of_atoms_that_moved_over_0.15_angstrom": {"O5": [10.46, 8.88, 9.85], "O6": [8.92, 6.67, 5.45], "O7": [1.64, 8.09, 6.21], "O8": [5.03, 1.77, 8.58], "O9": [10.35, 5.59, 0.05], "O11": [6.23, 2.94, 10.81], "O17": [1.1, 3.3, 6.47], "O26": [6.43, 0.83, 1.45], "O28": [8.6, 2.39, 9.52], "O29": [0.8, 5.7, 7.47], "O30": [3.44, 10.88, 4.89], "O31": [8.08, 4.84, 3.42], "O32": [1.84, 1.01, 10.5], "O33": [7.05, 7.74, 7.61], "O34": [2.43, 10.94, -0.43], "O38": [9.69, 2.34, 6.93], "O39": [11.3, 8.02, 7.28], "O40": [9.28, 9.49, 5.81], "O41": [3.75, 3.75, 5.77], "O42": [6.15, 10.07, 6.46], "O43": [0.57, 4.95, 10.38], "O46": [3.61, 2.89, 10.64], "O47": [0.83, 10.51, 5.81], "O52": [3.57, 6.28, 6.4], "O54": [6.31, 3.09, 4.89], "O55": [8.76, 6.87, 9.78], "O56": [4.99, 7.47, 4.35], "O57": [3.86, 10.52, 7.67], "O60": [6.18, 5.89, 9.66], "O62": [1.47, 7.27, 9.55], "O63": [10.37, 4.3, 8.6], "O65": [2.76, 1.26, 7.24], "O68": [11.02, 0.75, 5.08], "Te69": [2.28, 4.72, 6.68], "Te77": [11.73, 5.82, 8.95], "Te79": [3.58, 0.91, 11.2], "Te84": [8.11, 8.28, 5.01], "Te86": [4.83, 3.46, 9.33], "Te87": [4.5, 0.64, 6.87], "Te88": [5.38, 4.69, 5.34], "Te89": [9.75, 9.17, 7.98], "Te90": [7.51, 6.1, 8.41], "Te97": [7.93, 3.63, 11.17], "O103": [3.03, 4.39, 8.33]}}, {"charge": "−1", "unpaired_electrons": 1, "carriers": "on or beside the defect", "formation_energy_in_hse06_ev": 2.23, "formation_energy_in_r2scan_ev": 1.49, "correction_included_in_hse06_ev": 0.0, "bonds_of_the_added_O": "Te at 1.92, Te at 2.08 Å", "O_atoms_that_moved_over_1.2_angstrom_and_may_have_moved_the_defect": 3, "atoms_with_most_spin": [{"atom": "Te69", "spin": 0.27, "from_the_added_atom_angstrom": 1.9, "bonds": "O at 1.84, O at 1.92, O at 2.03, O at 2.06, O at 2.12 Å"}, {"atom": "O103", "spin": 0.15}, {"atom": "O67", "spin": 0.13, "from_the_added_atom_angstrom": 4.0, "bonds": "Te at 2.06, Te at 2.12, Te at 2.19 Å"}, {"atom": "O29", "spin": 0.11, "from_the_added_atom_angstrom": 2.9, "bonds": "Te at 1.85, Te at 2.03 Å"}], "unpaired_electrons_tried_in_either_method": [1], "starts": {"HSE06": 2, "r²SCAN": 28}, "largest_force_ev_per_angstrom": 0.04, "relaxed_positions_of_atoms_that_moved_over_0.15_angstrom": {"O5": [10.5, 8.87, 9.84], "O6": [8.95, 6.64, 5.45], "O8": [4.98, 1.76, 8.6], "O9": [10.34, 5.57, 0.06], "O11": [6.25, 2.89, 10.84], "O14": [7.8, 7.47, 0.09], "O21": [0.62, 5.78, 2.74], "O25": [9.0, 2.49, 4.34], "O29": [0.57, 5.42, 7.6], "O30": [3.5, 10.97, 4.84], "O31": [8.12, 4.86, 3.39], "O33": [7.13, 7.76, 7.5], "O34": [2.48, 10.94, -0.42], "O37": [5.55, 9.46, 0.41], "O38": [9.68, 2.36, 6.95], "O39": [11.38, 7.94, 7.3], "O40": [9.32, 9.45, 5.77], "O42": [6.23, 10.1, 6.4], "O43": [0.54, 4.92, 10.45], "O44": [11.22, 10.38, 7.77], "O46": [3.65, 2.89, 10.72], "O50": [6.14, 10.16, 9.29], "O54": [6.36, 3.19, 4.87], "O55": [8.75, 6.91, 9.72], "O57": [3.92, 10.53, 7.61], "O60": [6.11, 6.01, 9.55], "O63": [10.2, 4.28, 8.8], "O65": [2.79, 1.26, 7.19], "O67": [1.51, 5.4, 4.92], "O68": [11.0, 0.73, 5.1], "Te69": [2.24, 4.63, 6.76], "Te70": [-0.02, 4.86, 0.27], "Te84": [8.12, 8.25, 5.03], "Te86": [4.77, 3.46, 9.33], "Te87": [4.54, 0.69, 6.84], "Te89": [9.83, 9.14, 7.98], "Te90": [7.49, 6.1, 8.34], "Te97": [7.94, 3.56, 11.18], "Te99": [5.47, 9.23, 7.81], "O103": [2.99, 4.1, 8.45]}}, {"charge": "−2", "unpaired_electrons": 0, "lowest_of_the_charges_tried_at_fermi_levels": "above 1.58 eV", "formation_energy_in_hse06_ev": 3.14, "formation_energy_in_r2scan_ev": 2.11, "correction_included_in_hse06_ev": -0.01, "bonds_of_the_added_O": "Te at 1.93, Te at 2.02 Å", "O_atoms_that_moved_over_1.2_angstrom_and_may_have_moved_the_defect": 3, "unpaired_electrons_tried_in_either_method": [0], "starts": {"HSE06": 2, "r²SCAN": 21}, "largest_force_ev_per_angstrom": 0.016, "relaxed_positions_of_atoms_that_moved_over_0.15_angstrom": {"O1": [9.0, 8.29, 3.37], "O4": [1.61, 1.25, 4.6], "O5": [10.55, 8.84, 9.89], "O6": [9.15, 6.65, 5.62], "O7": [1.85, 7.98, 6.23], "O8": [4.85, 1.65, 8.71], "O9": [10.22, 5.54, 0.21], "O10": [5.03, 6.58, -0.01], "O11": [6.25, 2.85, 10.82], "O12": [9.42, 9.84, 1.12], "O14": [7.83, 7.38, 0.05], "O17": [1.45, 3.23, 6.15], "O18": [2.22, 3.61, 2.67], "O19": [9.08, -0.49, 8.92], "O20": [7.32, 4.75, 0.79], "O21": [0.52, 5.79, 2.69], "O25": [8.75, 2.35, 4.34], "O26": [6.24, 0.66, 0.87], "O29": [0.32, 4.85, 7.75], "O31": [7.95, 4.97, 3.7], "O32": [2.0, 1.01, 10.61], "O33": [7.32, 7.82, 7.52], "O35": [8.89, -0.29, 3.77], "O36": [6.64, 5.29, 6.53], "O37": [5.38, 9.25, 0.34], "O38": [9.61, 2.3, 7.0], "O39": [11.47, 7.95, 7.31], "O40": [9.31, 9.44, 5.76], "O41": [4.17, 3.86, 6.4], "O42": [6.38, 10.0, 6.3], "O43": [0.39, 4.94, 10.54], "O44": [11.31, 10.4, 7.83], "O45": [6.3, 0.84, 3.64], "O46": [3.72, 2.87, 10.92], "O47": [0.89, 10.42, 5.78], "O48": [3.42, 1.94, 0.99], "O50": [6.2, 10.15, 9.21], "O52": [4.15, 6.53, 6.07], "O54": [6.31, 3.1, 5.01], "O55": [8.78, 6.88, 9.75], "O56": [5.07, 7.89, 3.95], "O57": [4.02, 10.47, 7.51], "O60": [6.12, 5.95, 9.34], "O61": [3.79, 7.79, 10.33], "O62": [1.46, 6.94, 9.28], "O63": [9.99, 4.22, 8.96], "O64": [6.57, 6.9, 2.34], "O65": [2.72, 1.12, 7.23], "O67": [1.44, 5.49, 4.86], "O68": [10.92, 0.77, 5.06], "Te69": [2.25, 4.64, 7.05], "Te70": [-0.11, 4.84, 0.41], "Te71": [5.99, 10.7, 1.76], "Te74": [4.72, 7.3, 2.12], "Te75": [3.69, 8.17, 5.31], "Te76": [0.95, 1.13, 6.32], "Te78": [1.08, 9.38, 7.36], "Te79": [3.7, 0.88, 11.44], "Te81": [10.0, 9.87, 2.83], "Te82": [9.12, 0.84, 5.45], "Te84": [8.11, 8.2, 5.15], "Te86": [4.62, 3.38, 9.37], "Te87": [4.5, 0.72, 6.86], "Te89": [9.93, 9.15, 8.06], "Te90": [7.6, 6.11, 8.29], "Te91": [9.01, 4.71, 5.19], "Te93": [6.85, 2.6, 3.28], "Te96": [0.51, 4.1, 3.7], "Te97": [7.93, 3.48, 11.23], "Te99": [5.59, 9.19, 7.73], "Te100": [5.61, 7.64, 11.11], "Te101": [2.6, 6.29, 10.65], "O103": [2.77, 3.74, 8.67]}}]}